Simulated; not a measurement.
{"material": "amorphous Zr₀.₈Sc₀.₂O₁.₉ on GaN", "family": "amorphous insulators on GaN and silicon carbide", "design": {"channel": "GaN", "host": "Zr", "guest": "Sc", "share": 0.2, "nitrogen": 0}, "what": "one cell of amorphous Zr₀.₈Sc₀.₂O₁.₉", "formula": "Sc6Zr24O57", "method": "Quenched from the melt with the learned potential PET-MAD, which also gave the vibrations, and relaxed with its cell in r²SCAN (our DFT code). The gap with vibrations is from one snapshot, so its difference from the gap at rest is noisy. A gap is at Γ. It passes over one filled level for every 20 anions, and up to as many empty ones that are spread over fewer than ten atoms. The optical permittivity is from r²SCAN in VASP.", "check_against_measurements": {"summary": "Barriers for holes were compared with 18 photoemission values from three groups, mostly of simple oxides on GaN. A change of insulator within one group's values was 0.63 eV off, against 1.03 eV for predicting no change, but among the metal oxides alone it was hardly better than predicting no change. Barriers for electrons failed the same check (1.6 eV off, no better than no change), and oxynitrides, the interface's own dipole and the other properties are unchecked.", "properties": {"barrier for holes": {"bar": "missed, with an error in a change of 0.63 eV, where 0.5 was allowed and predicting no change gives 1.03", "least_change_taken_as_resolved": "0.65 eV"}}, "failed": {"barrier for electrons": "an error in a change of 1.63 eV, against a bar of 0.50 and 1.60 for predicting no change"}}, "known_limit": "Against 12 measured cases on GaN and SiC, ten of this method's conduction edges were within about 0.8 eV, as often high as low. MgO's was about 3 eV too low, and that of an oxide of Al and Ti 1.5 eV too high. So a change in the barrier for electrons between insulators was no better than predicting none.", "caveats": ["By our own rule, a cell is partly crystallised if its cations' strongest Bragg peak is over half a perfect crystal's. Glassy ones have 0.15 to 0.4 of it, and some lie between.", "The hybrid's gaps of these glasses can miss those of real films by about 2 eV either way. Silica's is 9.9 eV against a measured 8.9 (Afanas'ev and Stesmans, 2000), and MgO's barriers on GaN are 2.3 eV for holes and 0.1 for electrons, against a measured 1.2 and 2.8 (Supardan and colleagues, 2019)."], "quench_ps": 13.8, "partly_crystallised": false, "density_g_cm3": 4.919, "optical_permittivity_zz": 4.276, "gap_ev": {"r2scan": 4.166, "hse06": 5.246, "dielectric_dependent_pbe0": 5.861, "dielectric_dependent_pbe0_with_vibrations": 5.658}, "cations": {"Sc": {"anions_around": 6.0, "median_bond_angstrom": 2.126}, "Zr": {"anions_around": 6.5, "median_bond_angstrom": 2.127}}, "largest_force_left_ev_angstrom": 0.052, "structure_from_learned_potential": {"lattice_angstrom": [[10.488, 0.0, 0.0], [0.0, 10.488, 0.0], [0.0, 0.0, 10.488]], "sites_fractional": [["O", 0.9188, 0.0603, 0.1658], ["O", 0.1821, 0.988, 0.4027], ["Zr", 0.3568, 0.4409, 0.5468], ["O", 0.9163, 0.4964, 0.4509], ["Zr", 0.7926, 0.353, 0.7906], ["O", 0.8541, 0.4785, 0.9182], ["Zr", 0.4963, 0.7771, 0.9782], ["O", 0.2484, 0.9849, 0.6476], ["O", 0.4732, 0.0501, 0.7438], ["Zr", 0.2947, 0.2492, 0.1295], ["O", 0.8848, 0.6943, 0.7432], ["O", 0.4657, 0.6275, 0.2323], ["Zr", 0.5266, 0.7181, 0.3891], ["O", 0.6245, 0.7612, 0.8325], ["Sc", 0.7676, 0.9422, 0.4182], ["O", 0.9549, 0.2656, 0.3101], ["O", 0.3594, 0.7853, 0.4715], ["O", 0.3645, 0.203, 0.9517], ["O", 0.5263, 0.3214, 0.5219], ["O", 0.8471, 0.8272, 0.2713], ["O", 0.1675, 0.9034, 0.9044], ["O", 0.9475, 0.0073, 0.4476], ["O", 0.9504, 0.4262, 0.6975], ["O", 0.6841, 0.369, 0.3037], ["O", 0.5913, 0.8912, 0.3446], ["Sc", 0.9012, 0.1154, 0.6135], ["Zr", 0.0954, 0.8831, 0.5449], ["Zr", 0.0577, 0.1007, 0.297], ["Zr", 0.999, 0.8197, 0.8513], ["O", 0.9972, 0.7326, 0.4708], ["O", 0.635, 0.2298, 0.8136], ["O", 0.7209, 0.0359, 0.5872], ["Sc", 0.2619, 0.1349, 0.5076], ["O", 0.6483, 0.3121, 0.0637], ["O", 0.1525, 0.1635, 0.8464], ["O", 0.0749, 0.6048, 0.2141], ["Zr", 0.4276, 0.8971, 0.6118], ["Zr", 0.7999, 0.9041, 0.0964], ["Zr", 0.9936, 0.5956, 0.6176], ["O", 0.7085, 0.621, 0.3797], ["Zr", 0.5494, 0.1484, 0.9781], ["Sc", 0.5332, 0.0663, 0.3163], ["O", 0.1307, 0.7259, 0.6941], ["O", 0.1534, 0.4703, 0.5798], ["O", 0.9867, 0.9491, 0.685], ["O", 0.2715, 0.4817, 0.3709], ["O", 0.4567, 0.1525, 0.1733], ["O", 0.6974, 0.0754, 0.0753], ["Sc", 0.7625, 0.6419, 0.8939], ["O", 0.598, 0.5785, 0.9896], ["O", 0.4519, 0.0703, 0.4935], ["Zr", 0.7893, 0.2304, 0.189], ["O", 0.3816, 0.5353, 0.7158], ["O", 0.4441, 0.9656, 0.975], ["Zr", 0.8985, 0.6421, 0.3084], ["O", 0.177, 0.4474, 0.8474], ["O", 0.9265, 0.207, 0.7906], ["O", 0.762, 0.2841, 0.5951], ["O", 0.0764, 0.6471, 0.9391], ["O", 0.2162, 0.2304, 0.3343], ["O", 0.4124, 0.4116, 0.1442], ["O", 0.5198, 0.5547, 0.5103], ["O", 0.7154, 0.1088, 0.3325], ["Zr", 0.2793, 0.5539, 0.1909], ["O", 0.6892, 0.5113, 0.707], ["Zr", 0.5961, 0.4804, 0.1477], ["O", 0.3917, 0.7769, 0.7718], ["Zr", 0.2433, 0.6289, 0.8389], ["O", 0.6299, 0.8207, 0.0976], ["Zr", 0.6908, 0.4376, 0.4796], ["O", 0.5872, 0.7866, 0.5786], ["O", 0.3002, 0.2758, 0.6336], ["O", 0.0686, 0.2167, 0.5469], ["O", 0.8714, 0.753, 0.9987], ["Zr", 0.1151, 0.3185, 0.7249], ["Zr", 0.2959, 0.031, 0.8507], ["Zr", 0.999, 0.4974, 0.0509], ["Zr", 0.5462, 0.641, 0.6982], ["O", 0.3321, 0.6608, 0.0119], ["Sc", 0.0821, 0.375, 0.4124], ["O", 0.9282, 0.2868, 0.0481], ["O", 0.8397, 0.5262, 0.1637], ["O", 0.1509, 0.1158, 0.1131], ["O", 0.9028, 0.9751, 0.9321], ["Zr", 0.5875, 0.1681, 0.6298], ["O", 0.1702, 0.407, 0.1114], ["Zr", 0.0056, 0.1289, 0.9735]]}, "structure_after_r2scan": {"lattice_angstrom": [[10.443, 0.004, 0.265], [0.004, 10.627, 0.164], [0.265, 0.164, 10.264]], "sites_fractional": [["O", 0.9072, 0.0672, 0.1723], ["O", 0.181, 0.9916, 0.4006], ["Zr", 0.3604, 0.4414, 0.5474], ["O", 0.9232, 0.4994, 0.4513], ["Zr", 0.7832, 0.3587, 0.7978], ["O", 0.8447, 0.4866, 0.9197], ["Zr", 0.4911, 0.7766, 0.966], ["O", 0.2503, 0.9819, 0.6439], ["O", 0.4693, 0.0454, 0.7348], ["Zr", 0.2835, 0.2506, 0.1278], ["O", 0.888, 0.6985, 0.7584], ["O", 0.47, 0.6182, 0.2269], ["Zr", 0.539, 0.7161, 0.374], ["O", 0.6306, 0.758, 0.8201], ["Sc", 0.7615, 0.9356, 0.4406], ["O", 0.9489, 0.2666, 0.316], ["O", 0.3728, 0.791, 0.4586], ["O", 0.3633, 0.1966, 0.9473], ["O", 0.5299, 0.3272, 0.5246], ["O", 0.8595, 0.8326, 0.2821], ["O", 0.1665, 0.9075, 0.9123], ["O", 0.9422, 0.0052, 0.4552], ["O", 0.9444, 0.4256, 0.6973], ["O", 0.6811, 0.3767, 0.2942], ["O", 0.6154, 0.8862, 0.3174], ["Sc", 0.8986, 0.1179, 0.621], ["Zr", 0.0939, 0.8842, 0.5472], ["Zr", 0.0504, 0.1019, 0.3008], ["Zr", 0.0016, 0.8253, 0.8605], ["O", 0.9965, 0.7357, 0.4774], ["O", 0.6273, 0.2268, 0.8105], ["O", 0.7238, 0.0298, 0.6068], ["Sc", 0.2662, 0.134, 0.5013], ["O", 0.6574, 0.3042, 0.0523], ["O", 0.1496, 0.1632, 0.8431], ["O", 0.0886, 0.6111, 0.2174], ["Zr", 0.4311, 0.897, 0.6021], ["Zr", 0.7915, 0.9037, 0.1143], ["Zr", 0.9927, 0.5985, 0.6251], ["O", 0.7187, 0.6232, 0.3825], ["Zr", 0.5455, 0.147, 0.9837], ["Sc", 0.5461, 0.0585, 0.2944], ["O", 0.1354, 0.7275, 0.6931], ["O", 0.1545, 0.4752, 0.5841], ["O", 0.9891, 0.9529, 0.6945], ["O", 0.2776, 0.47, 0.37], ["O", 0.4474, 0.165, 0.1771], ["O", 0.6697, 0.0646, 0.1097], ["Sc", 0.7617, 0.6593, 0.9236], ["O", 0.5885, 0.5664, 0.9682], ["O", 0.4582, 0.0669, 0.4811], ["Zr", 0.7876, 0.2335, 0.2005], ["O", 0.3871, 0.5315, 0.72], ["O", 0.4454, 0.9616, 0.9773], ["Zr", 0.9103, 0.6483, 0.3072], ["O", 0.1606, 0.4453, 0.8558], ["O", 0.9194, 0.2116, 0.7978], ["O", 0.7653, 0.2797, 0.5926], ["O", 0.0775, 0.6487, 0.9401], ["O", 0.2091, 0.2283, 0.3287], ["O", 0.4046, 0.4106, 0.1223], ["O", 0.5204, 0.559, 0.5049], ["O", 0.7094, 0.1159, 0.3578], ["Zr", 0.2777, 0.554, 0.1893], ["O", 0.694, 0.5053, 0.6848], ["Zr", 0.584, 0.4664, 0.1315], ["O", 0.3964, 0.7715, 0.7686], ["Zr", 0.2437, 0.626, 0.8346], ["O", 0.6422, 0.7909, 0.073], ["Zr", 0.697, 0.4408, 0.4787], ["O", 0.5978, 0.7903, 0.5635], ["O", 0.2955, 0.2736, 0.6275], ["O", 0.0663, 0.2192, 0.5484], ["O", 0.8845, 0.7616, 0.0192], ["Zr", 0.1088, 0.3199, 0.7258], ["Zr", 0.2957, 0.0349, 0.8496], ["Zr", 0.0012, 0.4928, 0.0433], ["Zr", 0.5557, 0.6382, 0.6938], ["O", 0.3297, 0.6599, 0.0075], ["Sc", 0.0813, 0.3754, 0.4115], ["O", 0.9282, 0.2896, 0.0496], ["O", 0.8519, 0.5367, 0.1626], ["O", 0.1444, 0.1157, 0.1119], ["O", 0.8908, 0.9793, 0.9412], ["Zr", 0.5911, 0.1677, 0.6224], ["O", 0.1621, 0.4065, 0.126], ["Zr", 0.9975, 0.1286, 0.9757]]}, "run_times": ["r²SCAN and HSE06 on the channel's crystal in our DFT code (4 atoms): 11 s on 16 vCPUs (Intel Xeon).", "melt, quench and vibrations of the glass with PET-MAD, 6 runs (87 atoms): 1,671 to 1,768 s each on 4 vCPUs (AMD EPYC).", "r²SCAN relaxation of the glass in our DFT code, 6 runs (87 atoms): 64 to 250 s each on 16 vCPUs (AMD EPYC, Intel Xeon).", "levels of the glass in our DFT code, once with HSE06 and twice with dielectric-dependent PBE0, 6 runs (87 atoms): 143 to 413 s each on 16 vCPUs (AMD EPYC).", "melt and quench of the insulator on the channel with PET-MAD, 10 runs (293 atoms): 1,085 to 1,841 s each on 16 vCPUs (AMD EPYC, Intel Xeon).", "r²SCAN relaxation of the stack in our DFT code, 10 runs (383 atoms): 348 to 1,406 s each on 16 vCPUs (AMD EPYC, Intel Xeon)."]}